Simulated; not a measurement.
{"formula": "InSn2Te3", "space_group": "Immm", "property": "orbital make-up of the electronic states", "method": {"name": "r²SCAN+rVV10, with Löwdin's projections of the states", "program": "our DFT code", "known_error": "In our tests on 61 crystals, our DFT code and VASP agreed within 0.05 eV on a centre and 1 point on a share nine times in ten, but another choice of orbitals often changes a share by 10 to 60% of itself, and typically moves a centre by 0.1 eV, or by 0.3 for an early metal's d and 0.7 for a metal's p."}, "notes": ["Our DFT code projects the states on free atoms' orbitals, made orthogonal by Löwdin's method, and our own script averages over energy, so counts and shares are approximate.", "A shell's centre is the mean energy of the middle 80% of its filled states, over all its element's atoms, and its marks are the means around their 10% and 90% points. Its count includes its share of the bonds, so a formally empty shell has one too.", "Energies are from the Fermi level, and states are counted down to −17 eV. A shell may have gaps between its marks, so its centre is a mean and needn't be a level. Weight in a distant band can pull a mark far out, and the centre too.", "Densities of states are of both spins, and are converged to about 5%, except beside narrow peaks and in dips. Those at the Fermi level are averaged over about 0.1 eV, so beside a steep edge they take in its tail.", "The rest of the states lies in shells that aren't named, such as most elements' outer s, or in no orbital, as between the atoms.", "These states are calculated without spin–orbit coupling, which would split In 5p, Sn 5p and Te 5p."], "structure": {"cell": {"a": 4.425, "b": 6.254, "c": 13.418}, "sites": [["In", "2a", 0, 0, 0], ["Sn", "4i", 0, 0, 0.3329], ["Te", "2d", 0.5, 0, 0.5], ["Te", "4j", 0.5, 0, 0.1646]], "relaxed_in": "r²SCAN+rVV10", "starting_structure": "a calculated one from the Alexandria database"}, "values": {"filled_shells": {"In 5s": {"electrons_per_atom": 1.5, "centre_eV": -4.61, "lower_mark_eV": -8.3, "upper_mark_eV": -0.5}, "In 5p": {"electrons_per_atom": 1.6, "centre_eV": null, "lower_mark_eV": null, "upper_mark_eV": -1.3}, "Sn 5s": {"electrons_per_atom": 1.9, "centre_eV": -6.39, "lower_mark_eV": -9.4, "upper_mark_eV": -1.1}, "Sn 5p": {"electrons_per_atom": 2.0, "centre_eV": null, "lower_mark_eV": null, "upper_mark_eV": -1.2}, "Te 5s": {"electrons_per_atom": 1.7, "centre_eV": -11.56, "lower_mark_eV": -12.4, "upper_mark_eV": -7.7}, "Te 5p": {"electrons_per_atom": 4.3, "centre_eV": -3.12, "lower_mark_eV": -6.4, "upper_mark_eV": -1.1}}, "states_at_the_fermi_level_per_eV_per_atom": 0.37, "mean_states_per_eV_per_atom_in_ranges_from_the_fermi_level": {"−1.5 to 0 eV": 0.37, "−0.3 to 0 eV": 0.29, "0 to 0.3 eV": 0.37, "0 to 1.5 eV": 0.33}, "shares_at_the_fermi_level_percent": {"Te 5p": 40, "In 5s": 25, "Sn 5p": 19, "In 5p": 5, "Sn 5s": 5, "Te 5s": 3, "the rest": 3}, "states_at_the_fermi_level_per_eV_per_atom_of_its_element": {"In 5s": 0.55, "In 5p": 0.12, "Sn 5s": 0.058, "Sn 5p": 0.21, "Te 5s": 0.024, "Te 5p": 0.3}}, "ground_state": {"method": "r²SCAN+rVV10", "program": "our DFT code", "energy_above_hull_meV_per_atom": 27, "magnetic_order": "none"}, "notes_on_the_results": {"notes": ["Part of In 5p lies far down, among the s bands, which pull its lower mark down to −12.0 eV, and can pull its centre too, which comes out at −4.93 eV, so neither is given as a value.", "Part of Sn 5p lies far down, among the s bands, which pull its lower mark down to −10.7 eV, and can pull its centre too, which comes out at −3.94 eV, so neither is given as a value.", "Within 1.5 eV of the Fermi level the density of states, per eV and atom and averaged over about 0.1 eV, is highest (0.77) at +1.45 eV. Within 1.5 eV of the Fermi level it is lowest (0.028) at +0.75 eV."]}, "run_times": {"this_property": ["Our DFT code, r²SCAN+rVV10 single point with density of states (6 atoms, 9×9×9 k-mesh, 16×16×16 k-mesh for the density of states): 36 s on 16 vCPUs (AMD EPYC)."]}}